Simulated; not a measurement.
{"formula": "MnAl2I2Br6", "space_group": "C2/m", "property": "Bader charges", "method": {"name": "r²SCAN+U+rVV10 (U = 1.7 eV on Mn), with Bader's analysis of the density", "program": "our DFT code", "known_error": "In our tests on over 100 crystals, our DFT code's and VASP's mean charges of an element differed by 0.01 e in the median, and by about 0.3 e at most, in perchlorates, where our DFT code's match a calculation with all the electrons."}, "notes": ["A Bader charge is not an oxidation state: in a salt it's usually smaller, and in an alloy it also counts how the atoms share the space.", "Our own script averages the atoms' charges, and gives any maximum of the density on a bond between two like atoms of a non-metal or metalloid to those atoms.", "The values leave out spin–orbit coupling.", "The remaining notes are on the crystal's structure and ground state.", "In our tests on five chlorides and bromides, the gap in r²SCAN with a U was up to 1.5 eV too narrow.", "With spin–orbit coupling a gap in r²SCAN+U+rVV10 is usually too narrow, so it needn't be nearer the real one than the gap without.", "r²SCAN+U+rVV10 can choose the wrong magnetic order, or give one to a crystal that really has none."], "caution": "The crystal's structure or ground state is in some doubt; see the notes after the results.", "structure": {"cell": {"a": 12.808, "b": 9.107, "c": 6.289, "beta": 93.19}, "sites": [["Mn", "2a", 0, 0, 0], ["Al", "4i", 0.1889, 0, 0.63], ["I", "4i", 0.3767, 0, 0.7505], ["Br", "4i", 0.1801, 0, 0.2591], ["Br", "8j", 0.0949, 0.1986, 0.7595]], "relaxed_in": "r²SCAN+U+rVV10 (U = 1.7 eV on Mn)", "starting_structure": "a calculated one from the Open Quantum Materials Database"}, "values": {"mean_charges_e": {"Mn": 1.36, "Al": 2.31, "I": -0.71, "Br": -0.76}, "mean_basin_volumes_Å3": {"Mn": 12.5, "Al": 5.7, "I": 54.4, "Br": 38.7}}, "ground_state": {"method": "r²SCAN+U+rVV10", "program": "our DFT code", "energy_above_hull_meV_per_atom": 9, "magnetic_order": "antiferromagnetic", "kind_of_order_is_decided_in_this_method": false}, "notes_on_the_results": {"notes": ["The remaining notes are on the crystal's structure and ground state.", "The magnetic order is undecided, since the lowest states are too close to rank with confidence.", "The gap depends on the order: in r²SCAN+U+rVV10 and on the same k-points, another state, with a net moment of 5.0 μB per formula unit, has a gap that is 0.16 eV narrower."]}, "run_times": {"this_property": ["Our DFT code, r²SCAN+U+rVV10 single point with Bader charges (22 atoms, 4×4×4 k-mesh, spin-polarised): 44 s on 16 vCPUs (AMD EPYC)."]}}